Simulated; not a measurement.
{"formula": "Na2CaVO(PO4)2", "space_group": "Pnma", "property": "phonon spectrum", "method": {"name": "harmonic phonons by finite displacements in r²SCAN+U", "program": "The DFT code for the forces and phonopy 4.13 for the interpolation, with our own scripts for the force constants and sums", "known_error": "In our tests of r²SCAN on magnetic insulators, mostly with a U, the highest optical frequency at Γ, without any longitudinal shift, was typically 1% from the measured one and at worst 35% (17 crystals), and the entropy, which lacks the spins' part, up to 22% too low (4)."}, "notes": ["The force constants are from frozen waves at 8 distinct wavevectors, on a superlattice that is at least 13 Å across.", "The LO–TO splitting is from Born charges and ε∞ found by perturbation theory with PBEsol+U, on the crystal as relaxed in PBEsol+U, with a U of 2.4 eV on V, so the longitudinal modes and the highest frequency are less sure than the rest.", "The optical frequencies at Γ are without the shift of the longitudinal modes.", "The sums over the modes are given whether or not the crystal survives to each temperature, and leave out anharmonicity, thermal expansion and the spins' part.", "An instability between the calculated wavevectors could be missed, as could a weak one to a uniform strain.", "The Debye temperature is that of a Debye spectrum with the same mean frequency, and can lie far from the usual one, which rests on the sound waves.", "The dispersion's lines are in the reciprocal axes of the conventional cell, and run from Γ up to the wave that doubles the primitive cell. A point with * is interpolated, which is least sure for the lowest branches, and can make a real mode imaginary. At ζ = 0 the longitudinal modes have their shift for that direction. Only the lowest and the highest modes are listed, and … stands for the rest.", "Wavevectors q are in the reciprocal axes of the conventional cell.", "The remaining notes are on the crystal's structure and ground state.", "r²SCAN+U can choose the wrong magnetic order, or give one to a crystal that really has none.", "A U can give moments to a compound with one d electron that really has none, as it does the metal SrVO₃, and VO₂, whose ions really pair."], "caution": "The crystal's structure or ground state is in some doubt; see the notes after the results.", "values": {"has_imaginary_modes": false, "highest_frequency_cm-1": 1152, "optical_frequencies_at_gamma_cm-1": [88, 97, 104, 107, 108, 110, 112, 117, 118, 120, 124, 128, 130, 133, 133, 134, 136, 139, 141, 142, 143, 145, 148, 149, 157, 161, 161, 161, 164, 165, 167, 171, 173, 177, 177, 179, 180, 183, 186, 188, 190, 191, 192, 194, 197, 197, 200, 201, 201, 201, 208, 211, 214, 218, 220, 222, 224, 230, 235, 237, 239, 243, 243, 245, 245, 251, 256, 257, 259, 261, 266, 269, 271, 273, 279, 280, 284, 285, 287, 293, 297, 299, 299, 299, 301, 302, 308, 314, 318, 320, 321, 327, 329, 331, 334, 339, 356, 376, 379, 400, 404, 406, 422, 428, 429, 432, 438, 442, 443, 446, 446, 456, 461, 496, 507, 509, 515, 529, 535, 537, 542, 545, 553, 554, 554, 555, 562, 566, 567, 599, 600, 606, 607, 613, 613, 618, 624, 635, 637, 643, 650, 911, 911, 913, 913, 930, 932, 936, 939, 950, 951, 955, 957, 981, 981, 984, 984, 1002, 1016, 1021, 1021, 1022, 1022, 1037, 1052, 1059, 1064, 1070, 1083, 1083, 1110, 1111, 1123, 1124, 1126, 1136, 1150], "highest_longitudinal_frequency_at_gamma_cm-1": 1152, "frequencies_at_zone_boundary_cm-1": {"q = (1/2, 0, 0)": [61, 61, 64, 64, 93, 93, 108, 108, 108, 108, 114, 114, 116, 116, 125, 125, 127, 127, 133, 133, 143, 143, 143, 143, 151, 151, 154, 154, 161, 161, 165, 165, 169, 169, 172, 172, 174, 174, 179, 179, 185, 185, 188, 188, 190, 190, 196, 196, 200, 200, 202, 202, 209, 209, 211, 211, 216, 216, 226, 226, 230, 230, 237, 237, 244, 244, 250, 250, 250, 250, 261, 261, 265, 265, 272, 272, 274, 274, 283, 283, 289, 289, 295, 295, 299, 299, 301, 301, 315, 315, 320, 320, 325, 325, 329, 329, 333, 333, 354, 354, 380, 380, 405, 405, 412, 412, 428, 428, 435, 435, 444, 444, 444, 444, 458, 458, 504, 504, 514, 514, 534, 534, 536, 536, 549, 549, 559, 559, 562, 562, 565, 565, 599, 599, 611, 611, 617, 617, 624, 624, 633, 633, 652, 652, 911, 911, 913, 913, 931, 931, 938, 938, 953, 953, 954, 954, 982, 982, 984, 984, 1011, 1011, 1020, 1020, 1030, 1030, 1055, 1055, 1065, 1065, 1083, 1083, 1110, 1110, 1113, 1113, 1134, 1134, 1148, 1148], "q = (0, 0, 1/2)": [61, 61, 68, 68, 102, 102, 103, 103, 112, 112, 117, 117, 122, 122, 124, 124, 125, 125, 130, 130, 133, 133, 148, 148, 151, 151, 156, 156, 158, 158, 161, 161, 166, 166, 174, 174, 174, 174, 184, 184, 188, 188, 190, 190, 195, 195, 198, 198, 198, 198, 208, 208, 213, 213, 213, 213, 220, 220, 220, 220, 225, 225, 230, 230, 239, 239, 249, 249, 256, 256, 266, 266, 268, 268, 271, 271, 279, 279, 284, 284, 294, 294, 294, 294, 300, 300, 305, 305, 305, 305, 308, 308, 320, 320, 325, 325, 338, 338, 347, 347, 376, 376, 406, 406, 419, 419, 429, 429, 435, 435, 443, 443, 446, 446, 460, 460, 501, 501, 514, 514, 531, 531, 541, 541, 549, 549, 557, 557, 558, 558, 567, 567, 601, 601, 606, 606, 613, 613, 623, 623, 636, 636, 647, 647, 911, 911, 913, 913, 933, 933, 938, 938, 951, 951, 966, 966, 982, 982, 986, 986, 1010, 1010, 1016, 1016, 1033, 1033, 1045, 1045, 1069, 1069, 1083, 1083, 1110, 1110, 1121, 1121, 1129, 1129, 1148, 1148], "q = (1/2, 0, 1/2)": [80, 80, 82, 82, 85, 85, 93, 93, 106, 106, 118, 118, 119, 119, 127, 127, 133, 133, 135, 135, 142, 142, 145, 145, 152, 152, 152, 152, 159, 159, 163, 163, 171, 171, 171, 171, 171, 171, 180, 180, 181, 181, 191, 191, 193, 193, 197, 197, 206, 206, 207, 207, 207, 207, 209, 209, 216, 216, 219, 219, 220, 220, 230, 230, 232, 232, 256, 256, 257, 257, 263, 263, 269, 269, 269, 269, 281, 281, 289, 289, 295, 295, 298, 298, 300, 300, 306, 306, 307, 307, 321, 321, 323, 323, 324, 324, 342, 342, 342, 342, 383, 383, 398, 398, 406, 406, 429, 429, 435, 435, 443, 443, 446, 446, 461, 461, 507, 507, 515, 515, 535, 535, 535, 535, 548, 548, 555, 555, 562, 562, 564, 564, 602, 602, 607, 607, 618, 618, 623, 623, 637, 637, 643, 643, 911, 911, 913, 913, 933, 933, 937, 937, 956, 956, 957, 957, 982, 982, 985, 985, 1011, 1011, 1016, 1016, 1036, 1036, 1044, 1044, 1073, 1073, 1083, 1083, 1107, 1107, 1110, 1110, 1136, 1136, 1148, 1148], "q = (0, 1/2, 0)": [94, 94, 95, 95, 116, 116, 118, 118, 121, 121, 124, 124, 128, 128, 134, 134, 139, 139, 147, 147, 147, 147, 154, 154, 156, 156, 157, 157, 163, 163, 165, 165, 172, 172, 173, 173, 178, 178, 183, 183, 183, 183, 188, 188, 190, 190, 200, 200, 203, 203, 204, 204, 206, 206, 215, 215, 220, 220, 221, 221, 232, 232, 232, 232, 245, 245, 250, 250, 250, 250, 263, 263, 267, 267, 271, 271, 279, 279, 281, 281, 288, 288, 295, 295, 296, 296, 306, 306, 317, 317, 323, 323, 326, 326, 338, 338, 346, 346, 362, 362, 374, 374, 410, 410, 415, 415, 420, 420, 439, 439, 443, 443, 449, 449, 454, 454, 500, 500, 512, 512, 541, 541, 545, 545, 545, 545, 554, 554, 561, 561, 562, 562, 608, 608, 612, 612, 617, 617, 619, 619, 634, 634, 643, 643, 928, 928, 929, 929, 933, 933, 943, 943, 955, 955, 962, 962, 985, 985, 987, 987, 1008, 1008, 1019, 1019, 1019, 1019, 1038, 1038, 1060, 1060, 1071, 1071, 1123, 1123, 1129, 1129, 1131, 1131, 1133, 1133], "q = (0, 1/2, 1/2)": [96, 96, 98, 98, 107, 107, 121, 121, 122, 122, 123, 123, 128, 128, 135, 135, 142, 142, 142, 142, 145, 145, 149, 149, 156, 156, 160, 160, 163, 163, 166, 166, 168, 168, 172, 172, 177, 177, 186, 186, 186, 186, 188, 188, 196, 196, 197, 197, 201, 201, 203, 203, 207, 207, 214, 214, 219, 219, 232, 232, 235, 235, 240, 240, 243, 243, 245, 245, 261, 261, 261, 261, 265, 265, 270, 270, 275, 275, 285, 285, 285, 285, 292, 292, 300, 300, 304, 304, 313, 313, 314, 314, 330, 330, 335, 335, 350, 350, 358, 358, 375, 375, 407, 407, 418, 418, 420, 420, 442, 442, 444, 444, 450, 450, 453, 453, 500, 500, 511, 511, 540, 540, 545, 545, 547, 547, 554, 554, 558, 558, 562, 562, 609, 609, 613, 613, 619, 619, 622, 622, 632, 632, 639, 639, 927, 927, 930, 930, 933, 933, 944, 944, 957, 957, 958, 958, 986, 986, 987, 987, 1002, 1002, 1013, 1013, 1028, 1028, 1043, 1043, 1066, 1066, 1072, 1072, 1120, 1120, 1124, 1124, 1133, 1133, 1133, 1133], "q = (1/2, 1/2, 0)": [101, 101, 101, 101, 116, 116, 116, 116, 121, 121, 121, 121, 126, 126, 126, 126, 142, 142, 142, 142, 150, 150, 150, 150, 158, 158, 158, 158, 168, 168, 168, 168, 171, 171, 171, 171, 180, 180, 180, 180, 189, 189, 189, 189, 194, 194, 194, 194, 205, 205, 205, 205, 208, 208, 208, 208, 216, 216, 216, 216, 233, 233, 233, 233, 247, 247, 247, 247, 255, 255, 255, 255, 269, 269, 269, 269, 279, 279, 279, 279, 294, 294, 294, 294, 303, 303, 303, 303, 320, 320, 320, 320, 332, 332, 332, 332, 355, 355, 355, 355, 391, 391, 391, 391, 417, 417, 417, 417, 442, 442, 442, 442, 451, 451, 451, 451, 509, 509, 509, 509, 544, 544, 544, 544, 549, 549, 549, 549, 560, 560, 560, 560, 611, 611, 611, 611, 618, 618, 618, 618, 638, 638, 638, 638, 928, 928, 928, 928, 939, 939, 939, 939, 956, 956, 956, 956, 986, 986, 986, 986, 1013, 1013, 1013, 1013, 1032, 1032, 1032, 1032, 1065, 1065, 1065, 1065, 1122, 1122, 1122, 1122, 1136, 1136, 1136, 1136], "q = (1/2, 1/2, 1/2)": [106, 106, 106, 106, 109, 109, 109, 109, 120, 120, 120, 120, 126, 126, 126, 126, 138, 138, 138, 138, 149, 149, 149, 149, 160, 160, 160, 160, 168, 168, 168, 168, 173, 173, 173, 173, 183, 183, 183, 183, 190, 190, 190, 190, 192, 192, 192, 192, 203, 203, 203, 203, 208, 208, 208, 208, 226, 226, 226, 226, 233, 233, 233, 233, 243, 243, 243, 243, 264, 264, 264, 264, 269, 269, 269, 269, 278, 278, 278, 278, 284, 284, 284, 284, 299, 299, 299, 299, 321, 321, 321, 321, 342, 342, 342, 342, 351, 351, 351, 351, 389, 389, 389, 389, 418, 418, 418, 418, 442, 442, 442, 442, 451, 451, 451, 451, 508, 508, 508, 508, 545, 545, 545, 545, 550, 550, 550, 550, 559, 559, 559, 559, 612, 612, 612, 612, 620, 620, 620, 620, 635, 635, 635, 635, 928, 928, 928, 928, 938, 938, 938, 938, 957, 957, 957, 957, 986, 986, 986, 986, 1008, 1008, 1008, 1008, 1036, 1036, 1036, 1036, 1070, 1070, 1070, 1070, 1118, 1118, 1118, 1118, 1137, 1137, 1137, 1137]}, "dispersion_cm-1": {"(ζ, 0, 0)": {"ζ = 0": [0, 0, 0, 88, 97, 104, 107, 108, 110, 111, 117, 118, 120, 124, 128, 131, 133, 133, "…", 1124, 1124, 1126, 1136, 1152], "ζ = 1/4*": [31, 33, 56, 85, 90, 90, 100, 103, 113, 113, 116, 118, 121, 121, 123, "…", 1119, 1130, 1134, 1139, 1152], "ζ = 1/2": [61, 61, 64, 64, 93, 93, 107, 107, 108, 108, 114, 114, 116, 116, 125, 125, 127, 127, 133, 133, 143, 143, 143, 143, 151, 151, 154, 154, 161, 161, "…", 1083, 1083, 1110, 1110, 1113, 1113, 1134, 1134, 1148, 1148]}, "(0, ζ, 0)": {"ζ = 0": [0, 0, 0, 88, 97, 104, 107, 108, 110, 112, 117, 118, 120, 124, 128, 130, 133, "…", 1124, 1126, 1134, 1136, 1150], "ζ = 1/4*": [49, 51, 91, 105, 107, 111, 113, 118, 119, 119, 124, 124, 126, 127, 127, 132, "…", 1126, 1127, 1130, 1136, 1142], "ζ = 1/2": [94, 94, 95, 95, 116, 116, 118, 118, 121, 121, 124, 124, 128, 128, 134, 134, 139, 139, 147, 147, 147, 147, 154, 154, 156, 156, 157, 157, 163, 163, "…", 1071, 1071, 1123, 1123, 1129, 1129, 1131, 1131, 1133, 1133]}, "(0, 0, ζ)": {"ζ = 0": [0, 0, 0, 88, 97, 104, 107, 108, 110, 111, 117, 118, 120, 124, 128, 130, 133, 133, "…", 1123, 1126, 1136, 1141, 1150], "ζ = 1/4*": [33, 35, 55, 80, 96, 98, 103, 110, 111, 112, 117, 118, 119, 125, 126, "…", 1122, 1128, 1133, 1144, 1150], "ζ = 1/2": [61, 61, 68, 68, 102, 102, 103, 103, 112, 112, 117, 117, 122, 122, 124, 124, 125, 125, 130, 130, 133, 133, 148, 148, 151, 151, 156, 156, 158, 158, "…", 1083, 1083, 1110, 1110, 1121, 1121, 1129, 1129, 1148, 1148]}}, "density_of_states": {"bin_width_cm-1": 100, "percent_of_modes": [2, 25, 20, 10, 8, 9, 7, 0, 0, 9, 7, 4]}, "mean_frequency_cm-1": 448, "mean_frequency_by_element_cm-1": {"Na": 202, "Ca": 204, "V": 325, "P": 645, "O": 500}, "debye_temperature_of_the_mean_frequency_K": 860, "widest_gap_cm-1": 254, "branch_groups": [{"branches": 116, "range_cm-1": [0, 461], "kinetic_energy_percent": {"O": 53, "Na": 21, "Ca": 10}}, {"branches": 4, "range_cm-1": [496, 517], "kinetic_energy_percent": {"O": 91}}, {"branches": 12, "range_cm-1": [529, 567], "kinetic_energy_percent": {"O": 75, "P": 23}}, {"branches": 12, "range_cm-1": [599, 657], "kinetic_energy_percent": {"O": 74, "P": 22}}, {"branches": 12, "range_cm-1": [911, 975], "kinetic_energy_percent": {"O": 77, "P": 17}}, {"branches": 4, "range_cm-1": [981, 988], "kinetic_energy_percent": {"O": 92}}, {"branches": 12, "range_cm-1": [1002, 1083], "kinetic_energy_percent": {"O": 61, "P": 38}}, {"branches": 8, "range_cm-1": [1107, 1152], "kinetic_energy_percent": {"O": 60, "P": 39}}], "zero_point_energy_meV_per_atom": 83.4, "vibrational_free_energy_meV_per_atom": {"50 K": 83, "100 K": 82, "200 K": 74, "298 K": 60, "600 K": -18, "1000 K": -174}, "vibrational_entropy_J_per_K_mol_atoms": {"50 K": 0.8, "100 K": 3.9, "200 K": 11.2, "298 K": 17.4, "600 K": 31.2, "1000 K": 43.0}, "isochoric_heat_capacity_J_per_K_mol_atoms": {"50 K": 2.2, "100 K": 7.3, "200 K": 13.7, "298 K": 17.2, "600 K": 22.0, "1000 K": 23.7}, "isochoric_specific_heat_at_298_K_J_per_g_K": 0.754, "mean_on_site_force_constant_N_per_m": {"Na": 64, "Ca": 116, "V": 474, "P": 1011, "O": 331}, "rms_displacement_along_one_axis_at_298_K_Å": {"Na": 0.111, "Ca": 0.086, "V": 0.067, "P": 0.065, "O": 0.089}, "rms_displacement_along_one_axis_at_0_K_Å": {"Na": 0.065, "Ca": 0.049, "V": 0.039, "P": 0.039, "O": 0.058}, "rms_displacement_by_axis_at_298_K_Å": {"Na": {"a": 0.117, "b": 0.106, "c": 0.111}, "Ca": {"a": 0.085, "b": 0.08, "c": 0.093}, "V": {"a": 0.063, "b": 0.069, "c": 0.07}, "P": {"a": 0.064, "b": 0.066, "c": 0.064}, "O": {"a": 0.087, "b": 0.093, "c": 0.088}}}, "structure": {"cell": {"a": 10.51, "b": 6.565, "c": 10.047}, "sites": [["Na", "8d", 0.2134, 0.003, 0.1343], ["Ca", "4c", 0.0603, 0.25, 0.4109], ["V", "4c", 0.0329, 0.25, 0.8068], ["P", "4c", 0.321, 0.25, 0.9181], ["P", "4c", 0.4098, 0.25, 0.3639], ["O", "4c", 0.1105, 0.25, 0.6682], ["O", "4c", 0.1746, 0.25, 0.9359], ["O", "4c", 0.2745, 0.25, 0.3056], ["O", "4c", 0.3559, 0.25, 0.7697], ["O", "4c", 0.4073, 0.25, 0.5162], ["O", "8d", 0.0122, 0.5646, 0.8088], ["O", "8d", 0.124, 0.564, 0.4883]], "relaxed_in": "r²SCAN+U (U = 1 eV on V)", "starting_structure": "a measured one from the Crystallography Open Database"}, "ground_state": {"method": "r²SCAN+U", "program": "dft", "energy_above_hull_meV_per_atom": 0, "magnetic_order": "ferromagnetic", "kind_of_order_is_decided_in_this_method": false}, "notes_on_the_results": {"notes": ["The zone's boundary is listed only where a wave doubles the cell. The softest mode there has 41% of its kinetic energy on O, 17% on P, 15% on V, 14% on Na and 12% on Ca, and moves the atoms mostly along b.", "The forces are those of its calculated ferromagnetic order at 0 K.", "The remaining notes are on the crystal's structure and ground state.", "The magnetic order is undecided, since the lowest states are too close to rank with confidence."]}, "run_times": {"this_property": ["r²SCAN+U single point, 230 runs (spin-polarised): from 88 s (60 atoms, 64 k-points) to 15 min (120 atoms, 32 k-points) on 16 vCPUs, summing to 25 h.", "PBEsol+U single point, 3 runs (60 atoms, spin-polarised): from 18 s (16 k-points) to 41 s (54 k-points) on 16 vCPUs (Intel Xeon), summing to 81 s.", "PBEsol+U search for the lowest filling of the orbitals (60 atoms, 4 k-points, spin-polarised, light settings): 2.2 min on 4 vCPUs (Intel Xeon).", "PBEsol+U relaxation (60 atoms, 16 k-points, spin-polarised, 6 steps): 55 s on 16 vCPUs (Intel Xeon).", "PBEsol+U single point with band energies, 2 runs (60 atoms, 54 k-points, spin-polarised): 81 s (bands at 34 k-points) and 2.3 min (bands at 57 k-points) on 16 vCPUs (Intel Xeon).", "PBEsol+U DFPT permittivity and Born charges with their ground state (60 atoms, 24 k-points, further k-points of its own for the field's response, spin-polarised): 5.2 min on 16 vCPUs (Intel Xeon).", "phonopy, phonon spectrum and thermal properties from given force constants (60 atoms): 23 s on 4 vCPUs (AMD EPYC).", "phonopy, phonon density of states from given force constants (60 atoms): 9 s on 4 vCPUs (AMD EPYC).", "phonopy, phonon dispersion from given force constants (60 atoms): 4 s on 4 vCPUs (AMD EPYC).", "Together these used 404 vCPU-hours."]}}